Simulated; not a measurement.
{"formula": "Sn6SiO8", "space_group": "P6_3mc", "property": "refractive index and optical absorption", "method": {"name": "r²SCAN by independent particles, moved to HSE06's gap, without excitons, local fields, phonons or spin–orbit coupling", "program": "dft", "known_error": "In our tests on 54 crystals with direct gaps over 1.2 eV, it missed the refractive index measured below the gap by 3% on average, while Abbe numbers were about a quarter too high, and absorption near the edge was often only half the measured."}, "notes": ["The onsets share the error of HSE06's gap. In our tests on 31 oxides and halides of Zn, Cd, Ga, In, Ge, Sn or Sb, HSE06's gap was nearly always narrower than the measured one, by 0.55 eV on average.", "The remaining notes are on the crystal's structure and ground state.", "The gap in r²SCAN is typically 20 to 30% too narrow, by our tests."], "structure": {"cell": {"a": 7.321, "c": 11.847}, "sites": [["Sn", "6c", 0.1723, 0.8277, 0], ["Sn", "6c", 0.4941, 0.5059, 0.2424], ["Si", "2b", "1/3", "2/3", 0.499], ["O", "2b", "1/3", "2/3", 0.3601], ["O", "2b", "1/3", "2/3", 0.9782], ["O", "6c", 0.1933, 0.8067, 0.1744], ["O", "6c", 0.4559, 0.5441, 0.546]], "relaxed_in": "r²SCAN", "starting_structure": "a measured one from the Crystallography Open Database"}, "values": {"refractive_index_at_long_wavelengths": 2.25, "electronic_permittivity": 5.08, "refractive_index_at_589_nm": 2.43, "refractive_index_at_589_nm_by_polarisation": {"across c": 2.46, "along c": 2.36}, "birefringence_at_long_wavelengths": 0.052, "birefringence_at_589_nm": 0.097, "abbe_number": null, "onset_of_direct_absorption_at_1_per_μm_eV": 2.65, "onset_above_band_gap_eV": 0.11, "onset_of_direct_absorption_at_10_per_μm_eV": 3.22, "direct_absorption_at_589_nm_per_μm": 0, "efficiency_of_an_ideal_solar_cell_0.5_μm_thick_by_direct_absorption_percent": 9.0}, "ground_state": {"method": "r²SCAN", "program": "dft", "energy_above_hull_meV_per_atom": 45, "magnetic_order": "none"}, "notes_on_the_results": {"notes": ["Every transition is moved up by 0.45 eV, which makes the least direct gap 2.54 eV, as in HSE06. That is also its band gap.", "The transition across r²SCAN's least direct gap, at M, is forbidden or nearly so: its Kane energy 2|p|²/m is under 0.01 eV. The first transition at that point whose mean Kane energy is 1 eV or more lies 1.29 eV higher.", "Some polarisation reaches 1 per μm at 2.63 eV, and at 2.86 eV all of them do, a spread of 0.22 eV. By axis, it is first reached at 2.63 eV across c and 2.86 eV along c.", "Up to 10 eV, the mean ε₂, smoothed, has peaks of 4.7 at 3.7 eV, 6.5 at 5.3 eV and 5.5 at 6.4 eV.", "The mean index rises by 0.1924 from 656 to 486 nm, for an Abbe number of 7.4, which doesn't count, since the crystal absorbs at or near those wavelengths.", "Sunlight (AM1.5G) offers 5.7 mA/cm² above the band gap of 2.54 eV, of which a film 500 nm thick on a mirror, with no reflection at its front, absorbs 4.4. With only the radiative loss of a perfect absorber with that gap, a film's efficiency would be 9.0%."]}, "run_times": {"this_property": ["HSE06 single point (30 atoms, 32 k-points): 2.6 min on 16 vCPUs (Intel Xeon).", "r²SCAN single point with independent-particle optics, 2 runs (30 atoms, 48 k-points): 54 s (1 k-point for the optics, 47 empty bands) and 18 min (108 empty bands) on 4 vCPUs (Intel Xeon).", "Together these used 2.0 vCPU-hours."]}}